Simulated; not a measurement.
{"formula": "Bi6SeO12", "space_group": "R-3", "property": "band gap under pressure", "method": {"name": "r²SCAN, from cells of slightly less and more volume with the shape and atoms relaxed, at 0 K", "program": "dft", "known_error": "In our tests of r²SCAN on nine mostly stiff crystals without moments, the gap's dE/d ln V was on average 1.0 eV from the measured one and its dE/dP 7 meV per GPa, though a soft crystal's error per GPa can be many times that."}, "notes": ["The slopes leave out spin–orbit coupling, which can change them.", "The remaining notes are on the crystal's structure and ground state.", "With spin–orbit coupling a gap in r²SCAN is usually too narrow, so it needn't be nearer the real one than the gap without."], "caution": "Some of these results are doubtful; see the notes after them.", "structure": {"cell": {"a": 10.412, "c": 9.186}, "sites": [["Bi", "18f", 0.0471, 0.2372, 0.6597], ["Se", "3a", 0, 0, 0], ["O", "18f", 0.0363, 0.161, 0.8894], ["O", "18f", 0.0399, 0.203, 0.3922]], "relaxed_in": "r²SCAN", "starting_structure": "a calculated one from the Alexandria database"}, "values": {"gap_slope_with_pressure_meV_per_GPa": null, "gap_slope_with_log_volume_eV": null, "least_direct_gap_slope_with_log_volume_eV": 1.99, "hydrostatic_bulk_modulus_GPa": 72.3}, "ground_state": {"method": "r²SCAN", "program": "dft", "energy_above_hull_meV_per_atom": 103, "band_gap_eV": 2.29, "band_gap_with_spin_orbit_eV": 2.16, "magnetic_order": "none"}, "notes_on_the_results": {"notes": ["With 2% less and more volume (steps of 0.02 in ln V), and the shape and atoms relaxed, the pressure changes by +1.63 and −1.26 GPa, which is a bulk modulus of 72.3 GPa. Each 1% of volume changes a by 0.45% and c by 0.09%.", "The r²SCAN gap changes by −36 meV when squeezed and by +45 meV when stretched. Those make no single slope. The squeezed side alone gives a dE/d ln V of 1.78 eV and the stretched side 2.23, and neither counts as a result.", "The least direct gap changes by −37 meV when squeezed and by +43 meV when stretched, so its dE/d ln V is 1.99 eV and its dE/dP is −27.6 meV per GPa.", "The remaining notes are on the crystal's structure and ground state.", "Without spin–orbit coupling, a wide gap in r²SCAN of an oxide of Bi is typically within about 10% of the measured edge of absorption."]}, "run_times": {"this_property": ["r²SCAN relaxation in a fixed cell, 5 runs (19 atoms, 144 k-points): from 12 s (1 step) to 38 s (6 steps) on 16 vCPUs (AMD EPYC), summing to 1.9 min.", "r²SCAN single point with band energies (19 atoms, 54 k-points, bands at 28 k-points): 16 s on 4 vCPUs (AMD EPYC).", "r²SCAN single point with band energies, 2 runs (19 atoms, 54 k-points, bands at 28 k-points): 7 to 9 s each on 16 vCPUs (AMD EPYC).", "Together these used 35 vCPU-minutes."]}}